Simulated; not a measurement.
{"formula": "SrB4O6F2", "space_group": "P-1", "property": "refractive index and optical absorption", "method": {"name": "r²SCAN by independent particles, moved to HSE06's gap, without excitons, local fields, phonons or spin–orbit coupling", "program": "dft", "known_error": "In our tests on 54 crystals with direct gaps over 1.2 eV, it missed the refractive index measured below the gap by 3% on average, while Abbe numbers were about a quarter too high, and absorption near the edge was often only half the measured."}, "notes": ["The onsets share the error of HSE06's gap. In our tests on 19 crystals other than halides to which it gave over 6 eV, HSE06 missed the measured gap, mostly an edge of absorption, by 0.65 eV on average, and was usually too narrow.", "The remaining notes are on the crystal's structure and ground state.", "The gap in r²SCAN is typically 20 to 30% too narrow, by our tests."], "structure": {"cell": {"a": 6.485, "b": 6.56, "c": 9.236, "alpha": 68.4, "beta": 77.26, "gamma": 60.6}, "sites": [["Sr", "2i", 0.2064, 0.1218, 0.2667], ["B", "2i", 0.1245, 0.2281, 0.7298], ["B", "2i", 0.3178, 0.5959, 0.2801], ["B", "2i", 0.2897, 0.4318, 0.8282], ["B", "2i", 0.3492, 0.8073, 0.6997], ["O", "2i", 0.0837, 0.762, 0.2966], ["O", "2i", 0.1142, 0.4238, 0.7556], ["O", "2i", 0.2243, 0.6831, 0.8093], ["O", "2i", 0.3286, 0.0196, 0.7294], ["O", "2i", 0.3937, 0.3515, 0.3146], ["O", "2i", 0.4688, 0.6987, 0.2307], ["F", "2i", 0.2545, 0.892, 0.5452], ["F", "2i", 0.279, 0.3021, -0.008]], "relaxed_in": "r²SCAN", "starting_structure": "a calculated one from the Open Quantum Materials Database"}, "values": {"refractive_index_at_long_wavelengths": 1.49, "electronic_permittivity": 2.22, "refractive_index_at_589_nm": 1.5, "refractive_index_at_589_nm_by_polarisation": {"nearly perpendicular to the ab plane": 1.45, "at 9° from a": 1.52, "at 37° from b": 1.53}, "birefringence_at_long_wavelengths": 0.076, "birefringence_at_589_nm": 0.078, "abbe_number": 94, "onset_of_direct_absorption_at_1_per_μm_eV": 8.44, "onset_above_band_gap_eV": 0.67, "onset_of_direct_absorption_at_10_per_μm_eV": 9.19, "direct_absorption_at_589_nm_per_μm": 0, "efficiency_of_an_ideal_solar_cell_0.5_μm_thick_by_direct_absorption_percent": 0.0}, "ground_state": {"method": "r²SCAN", "program": "dft", "energy_above_hull_meV_per_atom": 4, "magnetic_order": "none"}, "notes_on_the_results": {"notes": ["Every transition is moved up by 1.22 eV, which makes the least direct gap 7.82 eV, as in HSE06. The band gap in HSE06 is 7.77 eV, and without phonons nothing is absorbed between the two.", "The transition across r²SCAN's least direct gap, at Γ, is weak: its Kane energy 2|p|²/m is 0.17 eV, as a mean over polarisations. That is summed over the 2 transitions within about 0.03 eV of the lowest. The first transition at that point whose mean Kane energy is 1 eV or more lies 2.68 eV higher.", "Direct absorption that is under 1 per μm, but can still matter in a thick piece, begins at the least direct gap of 7.82 eV.", "Some polarisation reaches 1 per μm at 8.24 eV, and at 8.79 eV all of them do, a spread of 0.55 eV. The first polarisation lies at 28° from a and the last at 55° from c, 81° apart.", "Up to 15 eV, the mean ε₂, smoothed, has peaks of 1.7 at 9.8 eV and 2.1 at 12.8 eV."]}, "run_times": {"this_property": ["HSE06 single point with band energies (26 atoms, 18 k-points, bands at 7 k-points): 24 s on 16 vCPUs (AMD EPYC).", "r²SCAN single point with independent-particle optics, 2 runs (26 atoms, 75 k-points): 17 s (1 k-point for the optics, 65 empty bands) and 5.2 min (91 empty bands) on 16 vCPUs (AMD EPYC).", "Together these used 95 vCPU-minutes."]}}